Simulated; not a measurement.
{"formula": "K2ZnSn2Se6", "space_group": "P4/ncc", "property": "the gap and the moments in HISS, a hybrid with two range separations", "method": {"name": "a middle-range hybrid, starting from the crystal as relaxed in r²SCAN+rVV10", "program": "dft", "run_in": "HISS", "in_general": "HISS has exact exchange only at middle range (Lucero et al., 2012). Spin–orbit coupling and zero-point motion are left out. Allowing for those, in our tests it usually beat HSE06 in main-group semiconductors above 1.5 eV (tetrahedral ones mostly within 0.3), copper and silver halides, and wide-gap ionic crystals, though there it stays too narrow. Narrower gaps were too wide, and transition-metal oxides' by up to 3 eV. The DFT code gives the levels and the moments, and our own scripts find the band edges among them.", "caveats": ["The authors of HISS fitted its three parameters partly to the band gaps of a small set of solids, and this crystal may have been among them."]}, "notes": ["The DFT code calculated the crystal as relaxed in r²SCAN+rVV10, with no atom moved, in HISS, which has exact exchange only at middle range, on PBE: at most 36%, where two electrons are 0.8 Å apart, and none where they meet or are far apart."], "values": {"band_gap_by_HISS_in_eV": 2.84, "excess_of_the_least_direct_gap_over_the_band_gap_by_HISS_in_eV": 0.06}, "structure": {"origin_choice": 2, "cell": {"a": 8.144, "c": 19.582}, "sites": [["K", "4c", 0.25, 0.25, 0.0242], ["K", "4c", 0.25, 0.25, 0.324], ["Zn", "4b", 0.75, 0.25, 0], ["Sn", "8e", 0.75, 0.25, 0.1613], ["Se", "8f", 0.0838, 0.9162, 0.25], ["Se", "16g", 0.0701, 0.5924, 0.0806]], "relaxed_in": "r²SCAN+rVV10", "starting_structure": "a measured one from the Crystallography Open Database"}, "notes_on_the_results": {"notes": ["Band gap (HISS): 2.84 eV, indirect, from a point near k = (0.23, 0.23, 0) to Γ. At their nearest, the two edges' k-points lie 0.25 Å⁻¹ apart. The least direct gap is 2.91 eV, at Γ. r²SCAN+rVV10's own gap is 1.88 eV, and its least direct gap is 1.94 eV. Here k is in the reciprocal axes of the conventional cell."]}, "run_times": {"this_calculation": ["HISS single point with band energies (44 atoms, 4 k-points, bands at 5 k-points): 16 min on 32 vCPUs (AMD EPYC)."]}}